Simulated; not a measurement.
{"formula": "BaSrSi4", "space_group": "Pnma", "property": "electric field gradients and quadrupole couplings", "method": {"name": "r²SCAN", "program": "dft", "known_error": "In our tests on 74 crystals, 83 quadrupole couplings of various elements lay typically 10% from the measured ones, and within 25% four times in five, though small ones can be far off."}, "notes": ["The gradients are for atoms at rest. Vzz is the tensor's principal value of largest size. A coupling is the size of eQVzz/h, for the isotope's tabulated quadrupole moment Q (Stone, IAEA, INDC(NDS)-0833, 2021). A site's number counts its element's sites in the structure's order."], "caution": "Some of these results are doubtful; see the notes after them.", "values": {"sites": {"Ba": {"Vzz_1e21_V_per_m2": 3.2, "asymmetry": 0.31, "Vzz_axis": "at 52° to its shortest bond (to Si)", "isotope": "137Ba", "quadrupole_coupling_size_MHz": 18.3, "highest_NQR_line_MHz": 9.28}, "Sr": {"Vzz_1e21_V_per_m2": 2.03, "asymmetry": 0.5, "isotope": "87Sr", "quadrupole_coupling_size_MHz": 14.9, "highest_NQR_line_MHz": 2.44}, "Si1": {"Vzz_1e21_V_per_m2": 1.08, "asymmetry": 0.33}, "Si2": {"Vzz_1e21_V_per_m2": -1.38, "asymmetry": 0.05}, "Si3": {"Vzz_1e21_V_per_m2": -1.01, "asymmetry": 0.81}}}, "structure": {"cell": {"a": 9.158, "b": 6.578, "c": 11.25}, "sites": [["Ba", "4c", 0.019, 0.25, 0.1868], ["Sr", "4c", 0.3579, 0.25, 0.906], ["Si", "4c", 0.1981, 0.25, 0.4624], ["Si", "4c", 0.4047, 0.25, 0.5952], ["Si", "8d", 0.1874, 0.0684, 0.6465]], "relaxed_in": "r²SCAN", "starting_structure": "a calculated one from the Alexandria database"}, "ground_state": {"method": "r²SCAN", "program": "dft", "energy_above_hull_meV_per_atom": 50, "magnetic_order": "none"}, "notes_on_the_results": {"notes": ["Where the asymmetry is near 1, Vzz's sign and axis say little.", "The remaining notes are on the crystal's structure and ground state.", "Another structure of this formula, one from the Materials Project in space group C222_1, lies 37 meV per atom below the crystal.", "At its size, the gap in r²SCAN is typically 20 to 40% too narrow, by our tests, and can be under half the real one."]}, "run_times": {"this_property": ["r²SCAN single point with electric field gradients (24 atoms, 60 k-points): 11 s on 16 vCPUs (AMD EPYC)."]}}